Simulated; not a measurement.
{"formula": "Cs2RbMnF6", "space_group": "I4/m", "property": "magnetic ground state among collinear orders", "method": {"name": "r²SCAN+U (U = 1.7 eV on Mn)", "program": "dft", "known_error": "On oxides and halides with a U in our tests, it told rightly whether a magnet has a net moment or is an antiferromagnet in 158 of 184, missed measured ordered moments by 0.3 μB on average, and gave an order to 10 of 11 that really have none. Its competing phases and elements may have used any of our builds. Put on one zero, their energies agreed within 0.13 meV per atom in nine of ten, but about one magnetic run in fifty ended in another state."}, "notes": ["The moments are spins alone, and a site's is that within a sphere whose radius is about 0.4 of its atom's shortest bond.", "A label such as F1 counts that element's sites, in the structure's order.", "In our tests on five chlorides and bromides, the gap in r²SCAN with a U was up to 1.5 eV too narrow. We have tested no fluoride, whose gap may be several eV too narrow."], "caution": "Some of these results are doubtful; see the notes after them.", "values": {"magnetic_order": "ferromagnetic", "kind_of_order_is_decided_in_this_method": false, "net_moment_μB_per_formula_unit": 4.0, "magnetisation_T": 0.24, "site_moments_μB": {"Mn": 3.3, "F1": 0.06}}, "structure": {"cell": {"a": 6.417, "c": 9.531}, "sites": [["Cs", "4d", 0, 0.5, 0.25], ["Rb", "2a", 0, 0, 0], ["Mn", "2b", 0, 0, 0.5], ["F", "4e", 0, 0, 0.2796], ["F", "8h", 0.2896, 0.2979, 0]], "relaxed_in": "r²SCAN+U (U = 1.7 eV on Mn)", "starting_structure": "a calculated one from the Open Quantum Materials Database"}, "ground_state": {"method": "r²SCAN+U", "program": "dft", "energy_above_hull_meV_per_atom": 0}, "notes_on_the_results": {"notes": ["The lowest orders that were compared lie within 1 meV per magnetic atom of each other, so in this method the crystal would order only below about 10 K, if at all, unless other pairs of spins couple more strongly.", "The crystal's structure is within 0.1 Å of space group I4/mmm.", "The magnetic order is undecided, since the lowest states are too close to rank with confidence. One of them has opposed spins and no net moment, and the values are for another.", "No state is clearly lower than this one, of those found from four collinear starts. With the two compared states relaxed and with the full k-points, the best other state, in which the share of Mn–Mn pairs that are opposed is all at 6.42 Å and half at 6.58 Å, lies 0.1 meV per Mn lower. That is so slight that parallel spins are shown by convention.", "The electrons with a U may settle in several states, and this is the lowest that a search found in this cell."]}}